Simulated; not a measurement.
{"formula": "Zr3Au", "space_group": "Pm-3n", "property": "relaxed structure and ground state", "method": {"name": "r²SCAN0", "program": "dft", "in_general": "The crystal is relaxed with density functional theory in a plane-wave PAW code, using r²SCAN0, a hybrid of r²SCAN with a quarter of exact exchange, with spin. DFT starts from a learned potential's guess (PET-MAD or PET-OMat) where that lies near the starting structure, and from the starting structure too where the guess goes far. A few collinear magnetic orders are tried wherever a moment survives, and the relaxation keeps the starting symmetry unless such an order lowers it. All this is at 0 K, for perfectly ordered crystals, without zero-point energy, spin–orbit coupling, a Hubbard U or long-range dispersion forces. Here r²SCAN relaxes each crystal first and searches its magnetic orders. r²SCAN0 then relaxes it again on a coarser k-mesh, and its energy is corrected to the usual mesh by the change that r²SCAN shows between the two. In HSE06, where we tested it, that leaves an error of about 2 meV per atom in an insulator, and up to 20 in a metal. Where both functionals give a crystal no moments and a gap of over 0.15 eV, and r²SCAN shows that the coarser mesh displaces its structure, that is corrected in the same way."}, "notes": ["r²SCAN0 began from r²SCAN's result, and ran on a coarser k-mesh. Its energy is corrected to the usual mesh by the change that r²SCAN shows between the two, which in a metal leaves it uncertain by 5 to 20 meV per atom."], "structure": {"cell": {"a": 5.498}, "sites": [["Zr", "6c", 0.25, 0, 0.5], ["Au", "2a", 0, 0, 0]], "relaxed_in": "r²SCAN0", "starting_structure": "a measured one from the Crystallography Open Database", "before_relaxation": {"space_group": "Pm-3n", "cell": {"a": 5.486}, "sites": [["Zr", "6c", 0.25, 0, 0.5], ["Au", "2a", 0, 0, 0]]}}, "values": {"volume_Å3_per_atom": 20.77, "density_g_per_cm3": 9.41, "formation_energy_eV_per_atom": -0.358, "band_gap_eV": 0.0, "magnetic_order": "none"}, "measured": ["Measured at an unlisted temperature: a = 5.486 Å (Zeitschrift für Metallkunde 53, 433, 1962; COD 1510331). The relaxed volume is 0.7% larger."], "notes_on_the_results": {"notes": ["Relaxed Zr₃Au: space group Pm-3n, 8 atoms in the primitive cell, 20.77 Å³ per atom, 9.41 g/cm³", "Neighbours: Zr has 10 Zr (2 at 2.75 and 8 at 3.37 Å) and 4 Au at 3.07 Å. Au has 12 Zr at 3.07 Å [icosahedron].", "Formation energy: −0.358 eV per atom, from ω-Zr (space group P6/mmm; r²SCAN0 puts this form 18 meV per atom lower than hcp Zr) and fcc Au (space group Fm-3m).", "Magnetism: no moments. No lower state with moments came from a search in r²SCAN.", "r²SCAN had relaxed the crystal to 20.89 Å³ per atom.", "Band gap (r²SCAN0): none, so it is a metal."]}, "run_times": {"this_calculation": ["r²SCAN single point, 18 runs: from 4 s (8 atoms, 5×5×5 k-mesh) to 95 s (16 atoms, 128 k-points, spin-polarised, light settings) on 4 vCPUs, summing to 9.5 min.", "r²SCAN relaxation (8 atoms, 256 k-points, 4 steps): 13 s on 4 vCPUs (Intel Xeon Platinum 8259CL).", "r²SCAN0 relaxation (8 atoms, 5×5×5 k-mesh, 4 steps): 1.7 min on 16 vCPUs (AMD EPYC).", "Together these used 66 vCPU-minutes."]}}